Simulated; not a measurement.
{"formula": "PbPt(PO4)2", "space_group": "C2/m", "property": "orbital make-up of the electronic states", "method": {"name": "r²SCAN, with Löwdin's projections of the states", "program": "our DFT code", "known_error": "In our tests on 61 crystals, our DFT code and VASP agreed within 0.05 eV on a centre and 1 point on a share nine times in ten, but another choice of orbitals often changes a share by 10 to 60% of itself, and typically moves a centre by 0.1 eV, or by 0.3 for an early metal's d and 0.7 for a metal's p."}, "notes": ["Our DFT code projects the states on free atoms' orbitals, made orthogonal by Löwdin's method, and our own script averages over energy, so counts and shares are approximate.", "A shell's centre is the mean energy of the middle 80% of its filled states, over all its element's atoms, and its marks are the means around their 10% and 90% points. Its count includes its share of the bonds, so a formally empty shell has one too.", "What a shell has below the lowest energy that is counted, as in the 2s bands of N, O and F, is left out, so its count can be short.", "Energies are from the valence-band top, and states are counted down to −12 eV, or −17 for Pb 6s. A shell may have gaps between its marks, so its centre is a mean and needn't be a level. Weight in a distant band can pull a mark far out, and the centre too.", "The shares of the highest filled and the lowest empty state are means over any states that are degenerate with them. Those within 0.3 eV can differ, since a flatter band nearby can outweigh that state.", "The rest of the states lies in shells that aren't named, such as most elements' outer s, or in no orbital, as between the atoms. Most metals' empty p shells aren't projected on, so their neighbours' counts and shares take in part of that weight.", "These states are calculated without spin–orbit coupling, which would split Pb 6p and Pt 5d.", "The remaining notes are on the crystal's structure and ground state.", "In our tests on compounds of Rh, Ir, Pd, Pt or Au with oxygen or a halogen, the gap in r²SCAN was typically 30 to 50% narrower than HSE06's, which may itself be too wide."], "structure": {"cell": {"a": 7.927, "b": 5.197, "c": 7.542, "beta": 93.84}, "sites": [["Pb", "2a", 0, 0, 0], ["Pt", "2c", 0, 0, 0.5], ["P", "4i", 0.37, 0, 0.7076], ["O", "4i", 0.2486, 0, 0.5422], ["O", "4i", 0.305, 0, 0.8911], ["O", "8j", 0.0137, 0.2561, 0.3027]], "relaxed_in": "r²SCAN", "starting_structure": "a calculated one from the Open Quantum Materials Database"}, "values": {"filled_shells": {"Pb 6s": {"electrons_per_atom": 2.0, "centre_eV": -5.59, "lower_mark_eV": -7.9, "upper_mark_eV": -1.3}, "Pb 6p": {"electrons_per_atom": 0.7, "centre_eV": -4.13, "lower_mark_eV": -6.9, "upper_mark_eV": -1.9}, "Pt 5d": {"electrons_per_atom": 7.6, "centre_eV": -3.88, "lower_mark_eV": -8.1, "upper_mark_eV": -0.6}, "P 3p": {"electrons_per_atom": 1.1, "centre_eV": -5.87, "lower_mark_eV": -8.1, "upper_mark_eV": -2.8}, "O 2p": {"electrons_per_atom": 5.0, "centre_eV": -3.81, "lower_mark_eV": -7.8, "upper_mark_eV": -1.1}}, "shares_within_0.3_eV_of_the_valence_band_top_percent": {"O 2p": 65, "Pt 5d": 30, "Pb 6s": 2, "the rest": 2}, "shares_within_0.3_eV_of_the_conduction_band_bottom_percent": {"Pt 5d": 48, "O 2p": 32, "P 3p": 3, "Pb 6p": 3, "the rest": 13}, "shares_of_the_highest_filled_state_percent": {"O 2p": 68, "Pt 5d": 30, "the rest": 2}, "shares_of_the_lowest_empty_state_percent": {"Pt 5d": 48, "O 2p": 27, "Pb 6p": 6, "P 3p": 4, "the rest": 15}}, "ground_state": {"method": "r²SCAN", "program": "our DFT code", "energy_above_hull_meV_per_atom": 0, "magnetic_order": "none"}, "run_times": {"this_property": ["Our DFT code, r²SCAN single point with density of states (12 atoms, 144 k-points, 1,352-point k-mesh for the density of states): 14 s on 16 vCPUs (AMD EPYC)."]}}